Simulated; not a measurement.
{"formula": "Na4Se3S", "space_group": "P3m1", "property": "orbital make-up of the electronic states", "method": {"name": "r²SCAN, with Löwdin's projections of the states", "program": "our DFT code", "known_error": "In our tests on 61 crystals, our DFT code and VASP agreed within 0.05 eV on a centre and 1 point on a share nine times in ten, but another choice of orbitals often changes a share by 10 to 60% of itself, and typically moves a centre by 0.1 eV, or by 0.3 for an early metal's d and 0.7 for a metal's p."}, "notes": ["Our DFT code projects the states on free atoms' orbitals, made orthogonal by Löwdin's method, and our own script averages over energy, so counts and shares are approximate.", "A shell's centre is the mean energy of the middle 80% of its filled states, over all its element's atoms, and its marks are the means around their 10% and 90% points. Its count includes its share of the bonds, so a formally empty shell has one too.", "Energies are from the valence-band top, and states are counted down to −17 eV. A shell may have gaps between its marks, so its centre is a mean and needn't be a level. Weight in a distant band can pull a mark far out, and the centre too.", "The shares of the highest filled and the lowest empty state are means over any states that are degenerate with them. Those within 0.3 eV can differ, since a flatter band nearby can outweigh that state.", "The rest of the states lies in shells that aren't named, such as most elements' outer s, or in no orbital, as between the atoms. Most metals' empty p shells aren't projected on, so their neighbours' counts and shares take in part of that weight.", "These states are calculated without spin–orbit coupling, which would split Se 4p."], "structure": {"cell": {"a": 4.608, "c": 10.628}, "sites": [["Na", "1a", 0, 0, 0], ["Na", "1a", 0, 0, 0.492], ["Na", "1b", "1/3", "2/3", 0.234], ["Na", "1c", "2/3", "1/3", 0.7467], ["Se", "1b", "1/3", "2/3", 0.6301], ["Se", "1b", "1/3", "2/3", 0.86], ["Se", "1c", "2/3", "1/3", 0.3519], ["S", "1c", "2/3", "1/3", 0.1348]], "relaxed_in": "r²SCAN", "starting_structure": "a calculated one from the Open Quantum Materials Database"}, "values": {"filled_shells": {"Se 4p": {"electrons_per_atom": 4.8, "centre_eV": -2.22, "lower_mark_eV": -4.1, "upper_mark_eV": -0.4}, "S 3p": {"electrons_per_atom": 4.8, "centre_eV": -2.55, "lower_mark_eV": -4.3, "upper_mark_eV": -0.6}}, "shares_within_0.3_eV_of_the_valence_band_top_percent": {"Se 4p": 82, "S 3p": 16, "the rest": 2}, "shares_within_0.3_eV_of_the_conduction_band_bottom_percent": {"Se 4p": 56, "S 3p": 13, "the rest": 30}, "shares_of_the_highest_filled_state_percent": {"Se 4p": 83, "S 3p": 16, "the rest": 1}, "shares_of_the_lowest_empty_state_percent": {"Se 4p": 52, "S 3p": 12, "the rest": 36}}, "ground_state": {"method": "r²SCAN", "program": "our DFT code", "energy_above_hull_meV_per_atom": 6, "magnetic_order": "none"}, "notes_on_the_results": {"notes": ["The remaining notes are on the crystal's structure and ground state.", "At its size, the gap in r²SCAN is typically 20 to 40% too narrow, by our tests, and can be under half the real one."]}, "run_times": {"this_property": ["Our DFT code, r²SCAN single point with density of states (8 atoms, 192 k-points, 1,176-point k-mesh for the density of states): 19 s on 16 vCPUs (Intel Xeon)."]}}